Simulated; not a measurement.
{"formula": "NiIr3", "space_group": "R-3m", "property": "plasma frequency and Fermi velocity", "method": {"name": "r²SCAN", "program": "The DFT code and BoltzTraP2 26.3.1", "known_error": "In our tests on 28 metals, its plasma frequencies missed the measured ones by 13% in the median and were mostly too high, most of all in the magnets Fe and FeSn, at 1.7 and 2.6 times the measured."}, "notes": ["BoltzTraP2 interpolated the bands from 1064 irreducible k-points. The sums over the Fermi surface are at 300 K, without spin–orbit coupling. The plasma frequency is Drude's, unscreened. All electrons are taken to have one mean free path λ, which isn't calculated. Correlations that make electrons heavier are left out.", "These are the figures of the magnetic order that is given, and can change much with that order.", "The remaining notes are on the crystal's structure and ground state.", "r²SCAN can give a metal moments that are too large, or that the real one lacks, and can choose the wrong order."], "caution": "The crystal's structure or ground state is in some doubt; see the notes after the results.", "structure": {"cell": {"a": 2.693, "c": 25.709}, "sites": [["Ni", "3a", 0, 0, 0], ["Ir", "3b", 0, 0, 0.5], ["Ir", "6c", 0, 0, 0.2533]], "relaxed_in": "r²SCAN", "starting_structure": "a calculated one from the Alexandria database"}, "values": {"plasma_frequency_eV": 7.85, "rms_fermi_velocity_1e5_m_per_s": 5.76, "resistivity_times_mean_free_path_1e-16_ohm_m2": 5.07, "lowest_plasma_frequency_eV": 7.08, "highest_plasma_frequency_eV": 8.21, "resistivity_times_mean_free_path_along_best_axis_1e-16_ohm_m2": 4.7, "resistivity_times_mean_free_path_along_worst_axis_1e-16_ohm_m2": 6.02, "spin_polarisation_of_current_percent": 1}, "ground_state": {"method": "r²SCAN", "program": "dft", "energy_above_hull_meV_per_atom": 32, "magnetic_order": "ferromagnetic", "kind_of_order_is_decided_in_this_method": false}, "notes_on_the_results": {"notes": ["The plasma frequency is 8.21 eV in the ab plane and 7.08 along c, with a root mean square of 7.85.", "The resistivity times λ is 4.70 × 10⁻¹⁶ Ω m² in the ab plane and 6.02 along c, with a harmonic mean of 5.07.", "The mean plasma frequency is 5.58 eV for the majority spin and 5.52 eV for the minority spin, which add in squares. In these sums the two spins have 0.37 and 0.59 states per eV and atom, with root-mean-square velocities of 6.58 and 5.18 × 10⁵ m/s. With one relaxation time, the current's spin polarisation is 1%, in favour of the majority spin.", "The remaining notes are on the crystal's structure and ground state.", "Another structure of this formula, one from the Materials Project in space group I4/mmm, lies 14 meV per atom below the crystal.", "The magnetic order is undecided, since the lowest states are too close to rank with confidence."]}, "run_times": {"this_property": ["r²SCAN single point with band energies, 6 runs (4 atoms, 5,400 k-points, spin-polarised): from 19 s (bands at 320 k-points) to 24 s (bands at 532 k-points) on 16 vCPUs (AMD EPYC), summing to 2.1 min.", "BoltzTraP2, band interpolation and Boltzmann transport, 3 runs (4 atoms): from 30 s (17 bands, 420 irreducible k-points) to 45 s (18 bands, 1,064 irreducible k-points) on 4 vCPUs (AMD EPYC), summing to 1.9 min.", "Together these used 41 vCPU-minutes."]}}